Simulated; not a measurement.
{"material": "amorphous Si₈₇K₁₃ oxide", "nominal_atomic_percent": {"K": 4.63, "O": 64.35, "Si": 31.02}, "how_its_cells_were_made": "The learned potential PET-MAD-S 1.6 cooled 6 melts of about 100 atoms (starting temperature 4000 to 4500 K) at 89 to 99 K/ps, with its pressure corrected to DFT's, to 45% of their starting temperature, and then to 300 K in a few ps. VASP, in r²SCAN+rVV10 without spin, then relaxed each glass's atoms and volume at 0 K. Springs kept the hot anions from pairing. So fast a quench leaves more disorder than a real glass has, and the composition may really crystallise or unmix.", "cell": "Number 3 of 6. One cell's values scatter about the glass's.", "atoms_in_the_cell": {"K": 4, "O": 64, "Si": 31}, "structure": {"method": "A learned potential's quench, last relaxed in r²SCAN+rVV10 by our DFT code.", "cubic_cell_side_angstrom": 11.63, "positions_angstrom": {"K": [[5.32, 10.54, 5.74], [7.29, 1.05, 3.09], [8.09, 1.03, 7.82], [3.86, 10.69, 1.56]], "O": [[7.08, 10.95, 0.24], [0.24, 8.55, 11.16], [9.09, 10.49, 3.33], [9.58, 2.53, 1.03], [8.38, 4.88, 0.6], [11.09, 9.41, 1.89], [6.2, 9.69, 8.48], [10.86, 4.66, 11.61], [6.27, 7.18, 3.28], [4.07, 2.62, 2.34], [0.49, 10.97, 6.98], [6.2, 3.6, 1.06], [1.63, 3.82, 11.33], [4.11, 8.48, 9.44], [8.54, 8.48, 8.29], [6.62, 1.19, 9.87], [6.47, 6.95, 8.69], [10.93, 7.52, 8.88], [3.27, 2.38, 4.91], [1.61, 3.53, 6.77], [7.51, 4.74, 7.59], [1.27, 10.77, 0.48], [2.52, 2.79, 9.1], [9.68, 11.51, 1.05], [5.96, 8.79, 1.24], [4.89, 10.87, 10.58], [0.67, 1.85, 4.92], [0.82, 8.8, 5.61], [10.06, 11.44, 8.66], [8.61, 9.07, 1.15], [7.79, 11.39, 5.43], [1.02, 6.22, 10.39], [10.01, 4.53, 2.59], [1.54, 4.16, 4.21], [4.02, 7.17, 1.98], [3.59, 10.42, 8.19], [4.8, 0.47, 3.73], [7.16, 6.41, 5.6], [11.17, 5.89, 4.46], [8.96, 4.59, 5.14], [5.4, 1.11, 0.69], [1.6, 8.43, 8.89], [8.79, 6.1, 9.42], [2.25, 0.83, 3.07], [2.95, 8.35, 4.09], [2.45, 1.23, 11.22], [3.18, 8.31, 6.76], [9.47, 6.41, 6.93], [11.35, 1.24, 2.51], [0.25, 4.1, 9.09], [11.52, 1.28, 11.45], [8.84, 6.71, 3.59], [7.23, 8.58, 10.6], [6.66, 4.75, 10.24], [1.88, 6.42, 5.5], [0.36, 10.99, 4.29], [6.14, 6.2, 0.77], [0.98, 11.36, 9.54], [4.12, 3.2, 11.29], [1.62, 6.39, 2.89], [1.96, 8.65, 1.62], [7.71, 8.84, 4.78], [10.04, 9.83, 5.65], [0.26, 1.7, 8.04]], "Si": [[7.23, 9.36, 0.37], [9.74, 4.15, 1.03], [11.61, 10.19, 5.67], [6.09, 0.34, 11.03], [2.64, 7.62, 2.65], [3.68, 1.55, 3.54], [6.82, 4.84, 0.24], [7.1, 8.43, 9.0], [4.78, 9.99, 9.25], [0.7, 9.31, 0.87], [1.12, 5.69, 4.27], [9.62, 10.11, 1.87], [0.55, 7.67, 9.85], [2.69, 2.76, 10.71], [0.75, 0.81, 3.68], [1.12, 0.32, 11.01], [4.91, 2.63, 0.95], [8.65, 10.2, 4.89], [2.19, 8.0, 5.51], [5.62, 7.3, 1.81], [7.3, 5.57, 9.01], [7.51, 7.32, 4.3], [3.0, 8.86, 8.28], [9.74, 5.4, 3.92], [0.49, 4.7, 10.6], [11.53, 0.11, 8.32], [10.55, 1.24, 1.11], [1.8, 2.97, 5.27], [1.14, 3.01, 8.24], [9.48, 7.15, 8.37], [8.26, 5.48, 6.33]]}}, "density": {"method": "The volume that VASP's r²SCAN+rVV10 gave after the learned potential's quench.", "known_error": "It was 4% from the measured density (root mean square) in 45 oxide glasses and dense films.", "g_per_cm3": 2.17}, "thermal_conductivity": {"method": "Calculated by the harmonic theory of Allen and Feldman, in r²SCAN+rVV10 without spin, by our plane-wave PAW DFT code. That relaxed the cell's atoms again at its volume, to 0.003 eV/Å, and found its force constants by perturbation theory, at 500 eV and Γ. They were interpolated to 4×4×4 wavevectors, with the long-ranged forces of the Born charges. A mode's diffusivity sums its couplings to the others by the heat flux, and we gave that sum's delta function a Gaussian's standard deviation of 1.4 meV, which is four spacings of the lower half of the modes. The modes have Bose–Einstein statistics, and the structure is frozen at every temperature. Anharmonicity, the long free paths of sound waves, any electrons' heat and a film's interfaces are left out.", "known_error": "It usually reads low, and it failed its check on films. For about 55 bulk oxide glasses at room temperature, it gave a median 0.8 of the measured value, and 0.65 to 1.1 for eight in ten. About a quarter of those were measured as diffusivities, which we multiplied by our own heat capacities. For 19 oxide and nitride films the median was 0.8 too, but that range was 0.5 to 1.6, and it predicted the changes between one laboratory's films no better than assuming none. In–Zn and In–Ga–Zn oxides read 0.45 to 0.75, and no oxide of Hf or Zr could be checked. Other temperatures are nearly unchecked, and the cold values can be much lower still, as Si₃N₄'s was at 100 K.", "at_300_k_w_per_m_k": 0.852, "along_x_y_and_z_at_300_k_w_per_m_k": [0.814, 0.771, 0.971], "by_temperature_w_per_m_k": {"100 K": 0.447, "150 K": 0.604, "200 K": 0.714, "250 K": 0.793, "300 K": 0.852, "400 K": 0.933, "500 K": 0.984, "600 K": 1.02}}, "dielectric_response": {"method": "Perturbation theory in r²SCAN+rVV10 by our DFT code, on a shifted 2×2×2 mesh, with the ions' part from the harmonic modes at Γ. One soft mode can dominate that part in a cell.", "known_error": "These weren't themselves checked against measurements. In 356 oxide cells both constants were a median 2% above those of a method in VASP, whose static constant erred by about 25% against measured oxides. That one was 1.6 to 1.8 times too high for five of nine films with much La or Zr, and only 0.4 to 0.6 of the four highest measured constants, those of Nb₂O₅, SrTa₂O₆, LaLuO₃ and a bismuth borate.", "electronic_dielectric_constant": 2.11, "static_dielectric_constant": 4.2, "mean_born_charges_e": {"K": 1.16, "O": -1.59, "Si": 3.12}}, "run_times": ["r²SCAN+rVV10 relaxation, perturbation theory with a field and Allen–Feldman sums in our DFT code (99 atoms): 457 s on 16 vCPUs (AMD EPYC)."]}